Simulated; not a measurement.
{"property": "hyperfine couplings of a paramagnetic defect, as ESR and ENDOR would see them", "host": "orthorhombic Si₂N₂O", "formula": "Si2N2O", "defect": "C on a site of N next to an interstitial H", "symbol": "C_N–H_i", "charge": -1, "spin_S": "1/2", "method": "Every coupling is calculated by DFT, and not measured, in the plane-wave PAW program VASP 6.6.1 (a patched build), with the tensors as in Szász, Hornos, Marsman and Gali (Phys. Rev. B 88, 075202). Each is under its method's name: the screened hybrid HSE06; DD-PBE0, an unscreened hybrid with a share of 1/ε∞ = 0.311 of exact exchange (with ε∞ from r²SCAN in our DFT code); the meta-GGA r²SCAN; or the GGA PBEsol. With less exact exchange a trapped carrier tends to spread further. The cell has 160 sites, on r²SCAN's lattice from our DFT code, with the Γ point alone, a cutoff of 400 eV and the PAW files C, H, N, O and Si_GW. The starting structure and the spin came from an earlier search over sites, shapes and spins, in r²SCAN and HSE06 in our DFT code. HSE06 relaxed it at that spin, aiming at forces under 0.05 eV/Å. Each method was then made self-consistent at that one structure and spin, from HSE06's orbitals. The contact term includes VASP's perturbative term for the core's polarisation at C, N and O, which VASP finds with a GGA's potential in every method. It leaves out the frozen core's polarisation at Si. The calculation is scalar-relativistic, with no spin–orbit coupling, and so has no g shift and no orbital term. It has no vibrations either. Nuclear spins, moments and abundances are from EasySpin's table, after Stone (IAEA INDC(NDS)-0658 and 0650).", "lab_check": "For nuclei other than transition-metal guests' own, the method passed its check against 73 measured couplings of 45 centres: HSE06's median error in a coupling's size was 7%, with 65 within 30%. DD-PBE0's was 7%, r²SCAN's 10% and PBEsol's 19%. HSE06's median error in 16 measured quadrupole couplings' sizes was 8%, and 58 of 71 centres had the point group of their source's model. Signs weren't checked, and many of the measured values were read from abstracts or from others' tables. Another 8 measured centres have no finished calculation.", "known_error": "In tests in HSE06 on a few centres, the largest coupling of the atom with the most spin changed by up to 7% in a cell twice as large (5 centres, in SiC, AlN, Si₃N₄ and HfO₂), by up to 3% with a higher cutoff and finer grids (9 centres), and by under 1% when relaxed further (10). In the first two of those tests, weaker couplings changed by up to 11% and 6%. All of those were at the Γ point. For five more centres in smaller cells of InGaZnO₄, In₂O₃ and ZnO, three of them at a mean-value point, the higher cutoff and finer grids changed none by over 4%. In narrower gaps the spin reaches further, and the errors are larger: for Se⁺ in Si, in PBEsol, 512 sites on a mesh changed the nearest Si's coupling by about 20%, and a weaker one by over a factor of two. Each PAW file was tested on a few small radicals or free ions, against all-electron X2C in PySCF in the same functional, with the coupling's operator by our own code. Each isotope below has VASP's error in a for the worst test with s-like spin, and for the worst with pure p or d spin, whose a comes from polarisation alone, where there was such a test. Those errors are percentages of the all-electron HSE06 value, and a positive one lies on the side away from zero. With p or d spin, much of r²SCAN's and PBEsol's difference from HSE06 in a is this error in the core's treatment, so b and the atoms' spins compare the functionals more fairly. The field gradients weren't tested in that way. Quadrupole couplings of B, Zn, Ga, Ge and In may be somewhat off. Searching 61 defects again, with three times the random moves, found a lower state at 7 of their 183 stable charges (4%).", "definitions": "Couplings are for H = S·A·I, with the state's whole spin S, and include the sign of the isotope's magnetic moment. The isotropic part a is the contact term. The axial part b is half of the dipolar principal value of largest size, so an axial tensor has a + 2b along its axis and a − b across it. At g = 2, 28.0 MHz splits a line by 1 mT. Vzz is the electric field gradient's principal value of largest size, and η is |Vxx − Vyy|/|Vzz|. In the methods other than HSE06, b and Vzz are from the principal values whose axes lie nearest to HSE06's. An atom's spin is the net spin, in electrons, of all the space that is nearer to it than to any other atom, so a vacancy's is shared among its neighbours. The parts by angular momentum are those within its PAW sphere, which misses much of a diffuse orbital and can take in some of a neighbour's. Places are in Å from the defect's middle. They and the axes are in the Cartesian frame of the primitive cell below. A small v is a vacancy.", "notes": ["In the search this charge was never the lowest, at any Fermi level in the gap, so it would be seen only out of equilibrium, as after light or irradiation."], "structure_in_HSE06": {"in_words": "One H lies between the sites, with 1 C at 1.76 Å and 1 Si at 1.80 Å. One C lies on a 3-fold site of N, with 1 H at 1.76 Å and 3 Si at 1.77 to 1.78 Å. Those two atoms are 1.76 Å apart.", "atoms_as_element_x_y_z_spin": ["H -0.67 0.42 0.39 0.36", "C 0.67 -0.42 -0.39 0.35", "Si -0.29 -1.70 -1.16 0.03", "Si 1.05 -0.59 1.33 0.00", "Si 1.06 1.12 -1.18 0.02", "Si -0.31 1.99 1.21 0.06", "N 0.14 2.38 -0.43 0.03", "N 0.73 0.92 2.11 0.03", "O -1.89 1.94 1.67 0.05"]}, "spin_on_all_atoms_by_element": {"HSE06": {"C": 0.35, "H": 0.36, "N": 0.09, "O": 0.07, "Si": 0.13}, "DD-PBE0": {"C": 0.36, "H": 0.36, "N": 0.09, "O": 0.07, "Si": 0.12}, "r²SCAN": {"C": 0.35, "H": 0.35, "N": 0.09, "O": 0.08, "Si": 0.12}, "PBEsol": {"C": 0.32, "H": 0.35, "N": 0.1, "O": 0.09, "Si": 0.14}}, "isotopes": {"¹H": {"I": "1/2", "γ/2π_MHz/T": 42.577, "natural_abundance_percent": 99.9885, "tests_on_radicals": {"with s-like spin": {"all_electron_a_in_HSE06_MHz": 1440, "VASP's_error_percent": {"HSE06": 0, "r²SCAN": 1, "PBEsol": 0}}}}, "¹³C": {"I": "1/2", "γ/2π_MHz/T": 10.708, "natural_abundance_percent": 1.07, "tests_on_radicals": {"with s-like spin": {"all_electron_a_in_HSE06_MHz": 288, "VASP's_error_percent": {"HSE06": 1, "r²SCAN": 9, "PBEsol": 5}}, "with pure p spin": {"all_electron_a_in_HSE06_MHz": 83.2, "VASP's_error_percent": {"HSE06": 5, "r²SCAN": 40, "PBEsol": 19}}, "VASP's_error_in_b_in_HSE06_percent": 3}}, "²⁹Si": {"I": "1/2", "γ/2π_MHz/T": -8.465, "natural_abundance_percent": 4.6832, "tests_on_radicals": {"with s-like spin": {"all_electron_a_in_HSE06_MHz": -416, "VASP's_error_percent": {"HSE06": 1, "r²SCAN": -5, "PBEsol": 2}}, "with pure p spin": {"all_electron_a_in_HSE06_MHz": -145, "VASP's_error_percent": {"HSE06": 3, "r²SCAN": -15, "PBEsol": 8}}, "VASP's_error_in_b_in_HSE06_percent": -1}}, "¹⁷O": {"I": "5/2", "γ/2π_MHz/T": -5.774, "Q_barn": -0.0256, "natural_abundance_percent": 0.038, "tests_on_radicals": {"with s-like spin": {"all_electron_a_in_HSE06_MHz": -275, "VASP's_error_percent": {"HSE06": 3, "r²SCAN": 15, "PBEsol": 6}}, "with pure p spin": {"all_electron_a_in_HSE06_MHz": -58.8, "VASP's_error_percent": {"HSE06": 5, "r²SCAN": 69, "PBEsol": 19}}, "VASP's_error_in_b_in_HSE06_percent": 2}}, "¹⁴N": {"I": "1", "γ/2π_MHz/T": 3.078, "Q_barn": 0.02044, "natural_abundance_percent": 99.632, "tests_on_radicals": {"with s-like spin": {"all_electron_a_in_HSE06_MHz": 127, "VASP's_error_percent": {"HSE06": 2, "r²SCAN": 13, "PBEsol": 5}}, "with pure p spin": {"all_electron_a_in_HSE06_MHz": 26.2, "VASP's_error_percent": {"HSE06": 6, "r²SCAN": 67, "PBEsol": 22}}, "VASP's_error_in_b_in_HSE06_percent": 3}}}, "about_the_shells": "No symmetry was imposed on the runs. The approximate point group has those of the crystal's operations that keep the nearby atoms within 0.07 Å (0.2 Å in a flexible network, if its bonds match), and the main spins and their couplings within 15%, in HSE06 or on a mesh if one was run. Spins and tensors are averaged over it, since the supercell and its k-point often have less symmetry than the defect. Where they split like nuclei by more than that, the group found is too low. A shell is the nuclei of one element that lie about as far from the defect's middle and whose principal values match within about 5% of the largest, by symmetry or by chance. Its values are their mean, and its place, neighbours and axis are those of one of them. Only the defect's own atoms, those with the most spin and the most strongly coupled are given, and none that lies nearly as close to the defect's image in the next cell. The values are for one frozen structure, whose spin can be gathered on fewer atoms than ESR finds. A real centre that hops or tunnels between like distortions shows their average, and one on another of the host's sites may differ.", "approximate_point_group": "C1", "shells": [{"nucleus": "¹H", "count": 1, "role": "the defect's own and the one with the most spin in HSE06", "place_Å": "-0.67 0.42 0.39", "neighbours": "1 C at 1.76 Å and 1 Si at 1.80 Å", "spin_on_each_atom": {"HSE06": 0.357, "DD-PBE0": 0.358, "r²SCAN": 0.353, "PBEsol": 0.349}, "spin_in_its_sphere_in_HSE06": {"s": 0.148, "p": 0.006}, "isotropic_a_MHz": {"HSE06": 564, "DD-PBE0": 568, "r²SCAN": 588, "PBEsol": 533}, "axial_b_MHz": {"HSE06": 12.7, "DD-PBE0": 12.9, "r²SCAN": 12.9, "PBEsol": 11.6}, "principal_values_in_HSE06_MHz": [589, 553, 549], "axis_of_b_in_HSE06": "-0.07 0.84 0.53"}, {"nucleus": "¹³C", "count": 1, "role": "the defect's own", "place_Å": "0.67 -0.42 -0.39", "from_the_nearest_atom_with_the_most_spin_Å": 1.76, "neighbours": "1 H at 1.76 Å and 3 Si at 1.77 to 1.78 Å", "spin_on_each_atom": {"HSE06": 0.354, "DD-PBE0": 0.36, "r²SCAN": 0.354, "PBEsol": 0.317}, "spin_in_its_sphere_in_HSE06": {"s": 0.014, "p": 0.177}, "isotropic_a_MHz": {"HSE06": 57.2, "DD-PBE0": 60.4, "r²SCAN": 77.4, "PBEsol": 45.2}, "core's_part_of_a_in_HSE06_MHz": -37.1, "axial_b_MHz": {"HSE06": 32.5, "DD-PBE0": 33.0, "r²SCAN": 33.5, "PBEsol": 28.6}, "principal_values_in_HSE06_MHz": [122, 24.8, 24.6], "axis_of_b_in_HSE06": "0.81 -0.45 -0.38"}, {"nucleus": "²⁹Si", "count": 1, "place_Å": "-0.31 1.99 1.21", "from_the_nearest_atom_with_the_most_spin_Å": 1.8, "neighbours": "1 O at 1.64 Å, 3 N at 1.74 to 1.84 Å and 1 H at 1.80 Å", "spin_on_each_atom": {"HSE06": 0.057, "DD-PBE0": 0.056, "r²SCAN": 0.055, "PBEsol": 0.059}, "spin_in_its_sphere_in_HSE06": {"s": 0.008, "p": 0.031, "d": 0.022}, "isotropic_a_MHz": {"HSE06": -66.7, "DD-PBE0": -63.7, "r²SCAN": -72.9, "PBEsol": -84.6}, "axial_b_MHz": {"HSE06": -13.2, "DD-PBE0": -13.3, "r²SCAN": -13.1, "PBEsol": -13.0}, "principal_values_in_HSE06_MHz": [-93.1, -53.7, -53.2], "axis_of_b_in_HSE06": "0.24 0.85 0.46"}, {"nucleus": "¹⁷O", "count": 1, "place_Å": "-1.89 1.94 1.67", "from_the_nearest_atom_with_the_most_spin_Å": 2.34, "neighbours": "2 Si at 1.60 to 1.64 Å", "spin_on_each_atom": {"HSE06": 0.047, "DD-PBE0": 0.047, "r²SCAN": 0.05, "PBEsol": 0.052}, "spin_in_its_sphere_in_HSE06": {"s": 0.005, "p": 0.035}, "isotropic_a_MHz": {"HSE06": -41.7, "DD-PBE0": -42.1, "r²SCAN": -45.6, "PBEsol": -41.7}, "core's_part_of_a_in_HSE06_MHz": 5.61, "axial_b_MHz": {"HSE06": -7.76, "DD-PBE0": -7.72, "r²SCAN": -8.26, "PBEsol": -8.01}, "principal_values_in_HSE06_MHz": [-57.3, -34.1, -33.9], "axis_of_b_in_HSE06": "-0.38 0.72 0.58", "quadrupole_coupling_eQVzz/h_MHz": {"HSE06": -5.31, "DD-PBE0": -5.35, "r²SCAN": -5.06, "PBEsol": -4.95}, "η_in_HSE06": 0.52}, {"nucleus": "²⁹Si", "count": 1, "place_Å": "1.05 -0.59 1.33", "from_the_nearest_atom_with_the_most_spin_Å": 2.21, "neighbours": "1 O at 1.64 Å, 2 N at 1.73 to 1.74 Å and 1 C at 1.77 Å", "spin_on_each_atom": {"HSE06": 0.002, "DD-PBE0": 0.001, "r²SCAN": 0.001, "PBEsol": 0.004}, "spin_in_its_sphere_in_HSE06": {"s": 0.001}, "isotropic_a_MHz": {"HSE06": -8.76, "DD-PBE0": -8.34, "r²SCAN": -9.78, "PBEsol": -10.7}, "axial_b_MHz": {"HSE06": -2.24, "DD-PBE0": -2.28, "r²SCAN": -2.31, "PBEsol": -2.09}, "principal_values_in_HSE06_MHz": [-13.2, -7.13, -5.9], "axis_of_b_in_HSE06": "0.63 -0.60 0.49"}, {"nucleus": "²⁹Si", "count": 1, "place_Å": "-0.29 -1.70 -1.16", "from_the_nearest_atom_with_the_most_spin_Å": 2.65, "neighbours": "1 O at 1.63 Å, 2 N at 1.73 to 1.75 Å and 1 C at 1.77 Å", "spin_on_each_atom": {"HSE06": 0.028, "DD-PBE0": 0.027, "r²SCAN": 0.026, "PBEsol": 0.029}, "spin_in_its_sphere_in_HSE06": {"s": -0.001, "p": 0.004, "d": 0.009}, "isotropic_a_MHz": {"HSE06": 9.82, "DD-PBE0": 11.0, "r²SCAN": 9.88, "PBEsol": 4.83}, "axial_b_MHz": {"HSE06": -2.61, "DD-PBE0": -2.59, "r²SCAN": -2.61, "PBEsol": -2.64}, "principal_values_in_HSE06_MHz": [12.5, 12.3, 4.61], "axis_of_b_in_HSE06": "0.66 -0.61 -0.44"}, {"nucleus": "¹⁴N", "count": 1, "place_Å": "0.73 0.92 2.11", "from_the_nearest_atom_with_the_most_spin_Å": 2.27, "neighbours": "3 Si at 1.68 to 1.74 Å", "spin_on_each_atom": {"HSE06": 0.03, "DD-PBE0": 0.03, "r²SCAN": 0.031, "PBEsol": 0.034}, "spin_in_its_sphere_in_HSE06": {"s": 0.003, "p": 0.018}, "isotropic_a_MHz": {"HSE06": 7.82, "DD-PBE0": 7.76, "r²SCAN": 8.71, "PBEsol": 8.43}, "core's_part_of_a_in_HSE06_MHz": -1.34, "axial_b_MHz": {"HSE06": 1.65, "DD-PBE0": 1.64, "r²SCAN": 1.71, "PBEsol": 1.71}, "principal_values_in_HSE06_MHz": [11.1, 6.29, 6.05], "axis_of_b_in_HSE06": "0.93 -0.04 0.37", "quadrupole_coupling_eQVzz/h_MHz": {"HSE06": -1.88, "DD-PBE0": -1.9, "r²SCAN": -1.77, "PBEsol": -1.73}, "η_in_HSE06": 0.24}, {"nucleus": "²⁹Si", "count": 1, "place_Å": "1.06 1.12 -1.18", "from_the_nearest_atom_with_the_most_spin_Å": 2.44, "neighbours": "1 O at 1.64 Å, 2 N at 1.73 to 1.74 Å and 1 C at 1.78 Å", "spin_on_each_atom": {"HSE06": 0.025, "DD-PBE0": 0.024, "r²SCAN": 0.024, "PBEsol": 0.027}, "spin_in_its_sphere_in_HSE06": {"p": 0.007, "d": 0.006}, "isotropic_a_MHz": {"HSE06": -2.38, "DD-PBE0": -1.35, "r²SCAN": -3.17, "PBEsol": -7.12}, "axial_b_MHz": {"HSE06": -3.9, "DD-PBE0": -3.89, "r²SCAN": -4.0, "PBEsol": -3.94}, "principal_values_in_HSE06_MHz": [-10.2, 1.99, 1.05], "axis_of_b_in_HSE06": "0.83 0.11 -0.55"}], "agreement_between_methods": {"about": "Each is against HSE06. The overlap is 1 − Σ|s − s′|/Σ(|s| + |s′|) over all atoms, and is 1 where their spins are the same. The counts and the mean are over the shells above that have a principal value of 5 MHz or more in HSE06, and the mean is of the changes' sizes, in the principal value whose axis lies nearest to that of HSE06's largest.", "DD-PBE0": {"overlap_of_the_atoms'_spins": 0.99, "shells_with_the_same_sign_of_a": "8 of 8", "same_strongest_shell": true, "mean_change_in_the_largest_principal_value_percent": 4}, "r²SCAN": {"overlap_of_the_atoms'_spins": 0.99, "shells_with_the_same_sign_of_a": "8 of 8", "same_strongest_shell": true, "mean_change_in_the_largest_principal_value_percent": 8}, "PBEsol": {"overlap_of_the_atoms'_spins": 0.96, "shells_with_the_same_sign_of_a": "8 of 8", "same_strongest_shell": true, "mean_change_in_the_largest_principal_value_percent": 18}}, "host_crystal": {"space_group": "Cmc2_1", "primitive_cell_Å": ["0.0000 0.0000 4.8559", "4.4423 2.7505 0.0000", "-4.4423 2.7505 0.0000"], "supercell_matrix": [[-2, 2, 1], [-2, -2, -1], [0, -2, 1]], "nearest_image_Å": 13.5}, "run_times": ["a rough start in PBEsol or PBEsol+U, an HSE06 relaxation, and the couplings in HSE06 and then in the three other methods, in VASP (161 atoms): 4,086 s on 16 vCPUs (Intel Xeon)."]}